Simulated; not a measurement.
{"formula": "SrRh2H7", "space_group": "Cmmm", "property": "relaxed structure and formation energy", "method": {"name": "r²SCAN", "program": "dft", "known_error": "On compounds other than oxides and halides in our tests, it missed measured formation enthalpies by 0.06 eV per atom and volumes by 1.6% on average. Its competing phases and elements may have used any of our builds. Put on one zero, their energies agreed within 0.13 meV per atom in nine of ten, but about one magnetic run in fifty ended in another state."}, "notes": ["A learned potential took the relaxation's first steps, and DFT finished it. No distortion of lower symmetry was looked for, except any that an order of spins or orbitals brings, so the crystal may be unstable against one.", "The hull is built from a list of measured and predicted phases of these elements, in the same method. Most of those were relaxed by a learned potential and then loosely by DFT, which in a few left the potential's cell as it was.", "In our tests the cohesive energies of 22 transition metals missed by 0.4 eV per atom on average, and a compound carries its elements' errors in proportion.", "The states at the Fermi level are averaged over about 0.1 eV.", "The formation energy leaves out zero-point energy, which matters with so much hydrogen.", "A label such as H1 counts that element's sites, in the structure's order.", "The formation energy is relative to fcc Sr (ferromagnetic in r²SCAN, unlike the real metal; the moments lower that metal by about 8 meV per Sr atom), fcc Rh and H₂ molecules.", "Our list of phases has no other structure of this formula, so none was compared."], "structure": {"cell": {"a": 5.328, "b": 9.214, "c": 3.593}, "sites": [["Sr", "2a", 0, 0, 0], ["Rh", "4j", 0, 0.3142, 0.5], ["H", "2c", 0.5, 0, 0.5], ["H", "4i", 0, 0.3185, 0], ["H", "8q", 0.1843, 0.154, 0.5]], "relaxed_in": "r²SCAN", "before_relaxation": {"source": "a calculated one from the Open Quantum Materials Database", "space_group": "Cmmm", "cell": {"a": 5.325, "b": 9.177, "c": 3.608}, "sites": [["Sr", "2a", 0, 0, 0], ["Rh", "4j", 0, 0.3138, 0.5], ["H", "2c", 0.5, 0, 0.5], ["H", "4i", 0, 0.3217, 0], ["H", "8q", 0.183, 0.151, 0.5]]}}, "values": {"formation_energy_eV_per_atom": -0.363, "energy_above_hull_meV_per_atom": 14, "cohesive_energy_eV_per_atom": 3.27, "band_gap_eV": 0.0, "states_at_fermi_level_per_eV_per_atom": 0.07, "unenhanced_sommerfeld_coefficient_mJ_per_K2_per_mol_of_atoms": 0.18, "density_g_per_cm3": 5.66, "volume_Å3_per_atom": 8.82, "magnetic_order": "none", "dimensions_of_bonding": 3, "is_polar": false, "nearest_neighbours_Å": {"Rh–H": 1.71, "Sr–H": 2.49}, "neighbours": {"Sr": "18 H (8 at 2.49 and 10 at 2.93 to 3.21 Å)", "Rh": "7 H (3 at 1.71, 2 at 1.77 and 2 at 1.80 Å) [RhH₇ pentagonal bipyramid]", "H1": "2 Rh at 1.71 Å (180° apart)", "H2": "2 Rh at 1.80 Å (177° apart) and 3 Sr (1 at 2.93 and 2 at 3.15 Å)", "H3": "2 Rh at 1.71 and 1.77 Å (114° apart) and 2 Sr at 2.49 Å"}, "shortest_distances_of_other_pairs_Å": {"Rh–Rh": 2.91, "Sr–Rh": 3.41, "Sr–Sr": 3.59}, "lowest_mixture_of_other_formulas": [{"formula": "SrRhH5", "space_group": "Pbcm", "share_of_atoms": 0.7, "formation_energy_eV_per_atom": -0.527, "structure_is_by_analogy": true}, {"formula": "Rh3H8", "space_group": "I4/mmm", "share_of_atoms": 0.275, "formation_energy_eV_per_atom": -0.03, "structure_is_from": "our own calculations"}, {"formula": "Rh", "share_of_atoms": 0.025}], "energy_above_that_mixture_meV_per_atom": 14}, "notes_on_the_results": {"notes": ["Through its 18 H, Sr shares faces with 4 Sr and 12 Rh, edges with 4 Sr, and corners with 4 Sr. Through its 7 H, Rh shares faces with 6 Sr, edges with 2 Rh, and corners with 3 Rh.", "The relaxed crystal is itself among the listed phases, one from OQMD.", "No moments survive from a start with parallel spins."]}, "run_times": {"relaxation_and_ground_state": ["The learned potential PET-MAD, first guess at the structure, which DFT may not use (10 atoms): 16 s on 4 vCPUs (AMD EPYC).", "r²SCAN single point, 4 runs (10 atoms): from 7 s (360 k-points, light settings) to 9 s (360 k-points, spin-polarised, light settings) on 4 vCPUs (Intel Xeon), summing to 33 s.", "r²SCAN relaxation, 2 runs (10 atoms): 42 s (420 k-points, 6 steps) and 57 s (960 k-points, 7 steps) on 4 vCPUs (AMD EPYC 7R43).", "r²SCAN single point with band energies (10 atoms, 480 k-points, bands at 401 k-points): 16 s on 4 vCPUs (Intel Xeon 6975P-C).", "Together these used 11 vCPU-minutes."]}}